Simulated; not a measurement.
{"formula": "Rb2Y2PaSe6", "space_group": "C2/m", "property": "relaxed structure and formation energy", "method": {"name": "r²SCAN+rVV10", "program": "dft", "known_error": "On compounds of Pa to Cm in our tests, with or without rVV10, it missed over 50 measured formation enthalpies by 0.07 to 0.08 eV per atom and 147 volumes by 2.2% on average. Its competing phases and elements may have used any of our builds. Put on one zero, their energies agreed within 0.13 meV per atom in nine of ten, but about one magnetic run in fifty ended in another state."}, "notes": ["A learned potential took the relaxation's first steps, and DFT finished it. No distortion of lower symmetry was looked for, except any that an order of spins or orbitals brings, so the crystal may be unstable against one.", "The values with spin–orbit coupling rest on a further run, with no atom moved and the spins started along c. All the others leave it out. With Pa to Cm we haven't tested the coupling's effect on the formation energy against measurement, and it can differ much between functionals and between programs.", "The hull is built from a list of measured and predicted phases of these elements, in the same method. Most of those were relaxed by a learned potential and then loosely by DFT, which in a few left the potential's cell as it was.", "In our tests the cohesive energies of 22 transition metals missed by 0.4 eV per atom on average, and a compound carries its elements' errors in proportion.", "In our tests the cohesive energies of Th to Cm missed by up to 1 eV per atom.", "A label such as Se1 counts that element's sites, in the structure's order.", "The formation energy is relative to bcc Rb, hcp Y (ferromagnetic in r²SCAN+rVV10, unlike the real metal; the moments lower that metal by about 40 meV per Y atom), tetragonal Pa and trigonal Se.", "Our list of phases has no other structure of this formula, so none was compared.", "Few compounds of Pa have been made, so a missing competing phase is likelier than usual.", "A partly filled 5f shell has several states in r²SCAN, and a calculation can end in one that is up to 0.1 eV per atom above the lowest, with another gap and another ranking of the magnetic orders.", "The moments on protactinium are the spins alone, without the orbital moment, which opposes the spin and is usually as large or larger. The real moments on protactinium, and their order, may be quite different, or they may vanish.", "Protactinium has no stable isotope, so this crystal is radioactive.", "With spin–orbit coupling a gap in r²SCAN+rVV10 is usually too narrow, so it needn't be nearer the real one than the gap without.", "r²SCAN+rVV10 can choose the wrong magnetic order, or give one to a crystal that really has none."], "caution": "Some of these results are doubtful; see the notes after them.", "structure": {"cell": {"a": 7.218, "b": 12.504, "c": 8.401, "beta": 106.77}, "sites": [["Rb", "4g", 0, 0.1675, 0], ["Y", "4h", 0, 0.3335, 0.5], ["Pa", "2c", 0, 0, 0.5], ["Se", "4i", 0.2673, 0, 0.305], ["Se", "8j", 0.2317, 0.1662, 0.6952]], "relaxed_in": "r²SCAN+rVV10", "before_relaxation": {"source": "a calculated one from the Alexandria database", "space_group": "C2/m", "cell": {"a": 7.268, "b": 12.572, "c": 8.568, "beta": 106.64}, "sites": [["Rb", "4g", 0, 0.1679, 0], ["Y", "4h", 0, 0.3333, 0.5], ["Pa", "2c", 0, 0, 0.5], ["Se", "4i", 0.2655, 0, 0.3082], ["Se", "8j", 0.2299, 0.1653, 0.6923]]}}, "values": {"formation_energy_eV_per_atom": -1.929, "energy_above_hull_meV_per_atom": 3, "cohesive_energy_eV_per_atom": 4.97, "band_gap_eV": 0.8, "gap_is_direct": false, "least_direct_gap_eV": 0.81, "density_g_per_cm3": 4.82, "volume_Å3_per_atom": 33.0, "magnetic_order": "ferromagnetic", "kind_of_order_is_decided_in_this_method": false, "net_moment_μB_per_formula_unit": 1.0, "formation_energy_with_spin_orbit_eV_per_atom": -1.928, "band_gap_with_spin_orbit_eV": 0.65, "dimensions_of_bonding": 3, "is_polar": false, "nearest_neighbours_Å": {"Pa–Se": 2.87, "Y–Se": 2.87, "Rb–Se": 3.43}, "neighbours": {"Rb": "6 Se (2 at 3.43 and 4 at 3.44 Å)", "Y": "6 Se (2 at 2.87 and 4 at 2.88 Å) [YSe₆ octahedron, angles 87 to 93°]", "Pa": "6 Se at 2.87 Å [PaSe₆ octahedron]", "Se1": "1 Pa at 2.87 Å, 2 Y at 2.87 Å and 2 Rb at 3.44 Å", "Se2": "1 Pa at 2.87 Å, 2 Y at 2.88 Å and 2 Rb at 3.43 and 3.44 Å"}, "lowest_mixture_of_other_formulas": [{"formula": "RbYSe2", "space_group": "R-3m", "share_of_atoms": 0.727, "formation_energy_eV_per_atom": -2.043, "structure_is_by_analogy": true}, {"formula": "PaSe2", "space_group": "Pnma", "share_of_atoms": 0.273, "formation_energy_eV_per_atom": -1.637, "structure_is_by_analogy": true}], "energy_above_that_mixture_meV_per_atom": 3}, "notes_on_the_results": {"notes": ["Through its 6 Se, Y shares edges with 3 Y and 3 Pa. Through its 6 Se, Pa shares edges with 6 Y. That count leaves out Rb.", "The magnetic order is undecided, since the lowest states are too close to rank with confidence. The spins lie 7.2 Å or more apart and hardly couple, so they would be paramagnetic at all but the lowest temperatures.", "The band gap is indirect, from Γ to the zone-boundary point k = (0.5, 0.5, −0.5). Both edges of the gap belong to the majority spin. The least direct gap within one spin lies at the zone-boundary point k = (0, 1, 0). r²SCAN puts the filled 5f levels of protactinium too high and the empty ones too low, so the real gap may be much wider than r²SCAN's. Here k is in the reciprocal axes of the conventional cell."]}, "run_times": {"relaxation_and_ground_state": ["The learned potential PET-MAD, first guess at the structure, which DFT may not use (11 atoms): 14 s on 4 vCPUs (AMD EPYC).", "r²SCAN+rVV10 single point, 6 runs (11 atoms): from 13 s (40 k-points, light settings) to 28 s (30 k-points, spin-polarised) on 4 vCPUs (Intel Xeon), summing to 2.2 min.", "r²SCAN+rVV10 single point, 8 runs (spin-polarised): from 10 s (22 atoms, 20 k-points, light settings) to 22 s (11 atoms, 144 k-points) on 16 vCPUs, summing to 2.1 min.", "r²SCAN+rVV10 relaxation (11 atoms, 48 k-points, spin-polarised, 4 steps): 13 s on 16 vCPUs (AMD EPYC).", "r²SCAN+rVV10 single point with band energies, 3 runs (11 atoms, spin-polarised): from 7 s (40 k-points, bands at 13 k-points) to 56 s (100 k-points, bands at 111 k-points) on 16 vCPUs, summing to 88 s.", "r²SCAN+rVV10+SOC single point with band energies, 2 runs (11 atoms, 40 k-points): 24 s (bands at 13 k-points) and 29 s (with a search for the band edges over many further k-points) on 16 vCPUs (AMD EPYC).", "Together these used 84 vCPU-minutes."]}}